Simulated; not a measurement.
{"compound": "Gd(C5H5)3", "formula": "C15H15Gd", "g_per_mol": 352.5, "ligands_with_charges_guessed_from_their_bond_lengths": {"C5H5": "c1cc[cH-]c1, bound by 5 C in the start"}, "crystal": "This packing is hypothetical. The start is the measured structure of Ho(C5H5)3 (at 130 K, Baisch et al., 2006, doi:10.1021/om060226w; COD 4075336), with its Ho replaced by Gd. A real crystal of the compound, if there is one, may pack or join in another way, which would probably make it less volatile. As it's used here, it's in P2_1/c and is made of molecules that are joined by long bonds, with 8 C15H15Gd in a primitive cell.", "method": "Plane-wave PAW DFT in VASP 6.6.1, at 520 eV, without spin–orbit coupling. rev-vdW-DF2 relaxed the crystal, with its cell and in its starting symmetry unless a mode at Γ proved clearly unstable, and the free molecule. r²SCAN-D4, r²SCAN+rVV10 and, in all but the dearest crystals, PBE0-D4 are single points on those structures. The compound is taken to stay this crystal and to evaporate whole: melting, other crystal forms, the loss of a ligand and decomposition weren't calculated, so a value doesn't show that it can be sublimed. Each molecule is in a cube that keeps it over 9 Å from its images, with a dipole correction. The crystal's k-mesh is 2×2×1 for its energies, in a primitive cell of 8.4×14.1×19.2 Å, and repeats over at least 10.5 Å for its relaxation. PBE0's exact exchange is cut off at 7 Å in both phases. No larger or smaller molecule was tried in the vapour. Its vibrations weren't calculated, so it has no vapour pressure, and the crystal's stability is untested.", "known_errors": ["In a check against measurements, rev-vdW-DF2 met our marks for enthalpies and temperatures, but missed our mark for changes between like compounds. They're mostly halides, carbonyls, cyclopentadienyls and β-diketonates, with no amide or alkoxide. Some vibrations, single points and gases' shapes were redone after its first scores.", "On 69 measured crystals the enthalpy's mean error was 13% in rev-vdW-DF2, 13% in r²SCAN-D4, 19% in r²SCAN+rVV10 and 11% in PBE0-D4, with biases of +8%, +3%, +17% and +3%. Part of that is the measurements', as two of one compound differ by 13% on average, in the 39 that have several. In rev-vdW-DF2 the change between 92 like pairs was off by 14 kJ/mol (81% of its mean size), with the right sign in 40 of the 53 changes of 10 kJ/mol or more.", "On 29, the kelvins at which a measured pressure is reached were off by 8%, 12%, 8% and 12%, in that order of methods, and the pressures by a mean 1.0, 1.6, 1.0 and 1.7 powers of ten. For the 16 metal-organics, hypothetical packings included, log10 of the calculated pressure over the measured one averaged +1.2, +1.9, +0.1 and +2.4, and 9 M(acac)3's entropies of sublimation were 12 to 20% too high, which r²SCAN+rVV10's high enthalpies offset.", "Hypothetical packings were off by 24% in 25 enthalpies and 15% in 6 temperatures, in rev-vdW-DF2. The worst temperature, ZrBr4's, was off by -44%.", "A second DFT program, our DFT code, repeated 44 early crystals' static energies on the same structures. It differed by a mean 1.5% in r²SCAN+rVV10, but was always lower in rev-vdW-DF2: by 4 to 7% for compounds with carbon, and by up to 18% for halides.", "In small crystals, 680 eV (six tested) or finer grids (five) moved the static energies by 0.6% at most. Another 3 Å on the least vacuum and the mesh's least repeat (eleven) moved them by up to 0.3%, or 2% in SbI3. A larger cell for the vibrations moved six crystals' entropies by up to 1.6%, and their lowest optical modes by up to 7%, but in 39 whose first cell had forces of over 0.04 eV/Å it moved the entropy by up to 6%, and in 17 of those a low mode by 10 to 58%. ", "For a random 30 early molecules of over 35 atoms, a longer search of the gas's shapes, from another seed, gained at most 0.6 kJ/mol (0.3% of the static energy). "], "spin": {"net_unpaired_electrons": "0", "about": "No other spin of the crystal's own molecule was calculated. The 4f shell of Gd is held in the core, and isn't counted."}, "sublimation": [{"change": "Gd(C5H5)3, crystal → Gd(C5H5)3, gas", "static_energy_kJ_per_mol": {"rev-vdW-DF2": 139.7, "r²SCAN-D4": 124.8, "r²SCAN+rVV10": 145.1, "PBE0-D4": 119.0, "range": "26.1 kJ/mol, 20% of their mean size"}, "enthalpy_at_298_K_kJ_per_mol_guessed_as_2RT_less": {"rev-vdW-DF2": 134.8, "r²SCAN-D4": 119.9, "r²SCAN+rVV10": 140.2, "PBE0-D4": 114.0, "range": "26.2 kJ/mol, 21% of their mean size"}}], "parts_of_the_first_static_energy_kJ_per_mol": {"parting_the_rigid_molecules_in_rev-vdW-DF2": 164.2, "their_relaxing_in_the_gas_in_rev-vdW-DF2": -24.4, "the_D4_term_of_r²SCAN-D4": 66.2, "the_D4_term_of_PBE0-D4": 114.7}, "in_rev-vdW-DF2": {"mean_bonds_Å": {"relaxed_crystal": {"Gd–C": 2.738}, "gas": {"Gd–C": 2.704}}, "crystal": {"density_g_per_cm3": 2.062, "short_contacts_between_molecules_Å": {"C···H": 2.45, "H···H": 2.06, "C···C": 3.24, "Gd···C": 2.89}, "space_group": "P2_1/c", "hall_symbol": "-P 2ybc", "cell_Å_and_degrees": [8.374, 14.147, 19.172, 90.0, 90.109, 90.0], "fractional_sites": "Gd 0.9360 0.2390 0.8631; Gd 0.5717 0.2290 0.6142; C 0.7469 0.2321 0.7441; C 0.6372 0.2234 0.8006; C 0.8123 0.3256 0.7464; C 0.6332 0.3112 0.8360; C 0.7397 0.3742 0.8023; C 0.1432 0.0931 0.8523; C 0.0642 0.0782 0.9165; C 0.0310 0.0794 0.7974; C 0.9029 0.0528 0.9013; C 0.8837 0.0523 0.8283; C 0.2225 0.3222 0.8386; C 0.2328 0.2913 0.9091; C 0.1090 0.3968 0.8355; C 0.1217 0.3437 0.9486; C 0.0447 0.4093 0.9031; C 0.5259 0.0601 0.6802; C 0.3830 0.1138 0.6882; C 0.5394 0.0337 0.6096; C 0.3084 0.1196 0.6221; C 0.4072 0.0726 0.5728; C 0.4576 0.3901 0.5551; C 0.3205 0.3383 0.5766; C 0.5410 0.4193 0.6158; C 0.3177 0.3377 0.6505; C 0.4546 0.3860 0.6749; C 0.8996 0.2376 0.5892; C 0.8431 0.1481 0.5661; C 0.8431 0.3078 0.5432; C 0.7491 0.1627 0.5058; C 0.7495 0.2620 0.4910; H 0.7918 0.1734 0.7126; H 0.5702 0.1601 0.8145; H 0.8979 0.3561 0.7100; H 0.5552 0.3293 0.8793; H 0.7585 0.4479 0.8163; H 0.2681 0.1123 0.8458; H 0.1170 0.0843 0.9683; H 0.0569 0.0841 0.7418; H 0.8109 0.0338 0.9390; H 0.7741 0.0336 0.8011; H 0.2958 0.2969 0.7956; H 0.3102 0.2356 0.9290; H 0.0763 0.4359 0.7888; H 0.0970 0.3356 0.0039; H 0.9514 0.4590 0.9182; H 0.6079 0.0397 0.7216; H 0.3375 0.1433 0.7367; H 0.6364 0.9919 0.5878; H 0.1964 0.1552 0.6105; H 0.3823 0.0663 0.5172; H 0.4911 0.4058 0.5014; H 0.2300 0.3076 0.5425; H 0.6525 0.4589 0.6176; H 0.2268 0.3046 0.6829; H 0.4893 0.3962 0.7292; H 0.9780 0.2498 0.6337; H 0.8709 0.0799 0.5894; H 0.8647 0.3835 0.5481; H 0.6894 0.1080 0.4754; H 0.6748 0.2977 0.4523"}, "gas": {"Gd(C5H5)3": {"search": "The learned potential OrbMol-v2 relaxed 16 shaken starts, with any groups turned, and no other isomer tried. DFT relaxed the shape that it has in the crystal's start, and the potential's lowest. They ended within 0.3 kJ/mol. One ring was then turned halfway to its next atom and it was relaxed again, which gained under 0.3 kJ/mol, if anything.", "ligand_atoms_at_bonding_distance": "Gd has 15 C", "dipole_D": 0.03, "structure_Å": "Gd 0.000 0.000 0.000; C 0.560 -2.122 -1.551; C 0.631 -2.619 -0.218; C -0.790 -1.807 -1.826; C -0.680 -2.636 0.314; C -1.557 -2.108 -0.664; C 1.810 1.212 -1.601; C 0.724 0.943 -2.469; C 1.391 2.202 -0.665; C -0.379 1.724 -2.047; C 0.040 2.517 -0.940; C -1.347 1.151 2.042; C -0.044 1.693 2.155; C -1.276 -0.237 2.354; C 0.842 0.639 2.488; C 0.075 -0.553 2.629; H 1.399 -2.017 -2.236; H 1.530 -2.976 0.285; H -1.181 -1.413 -2.763; H -0.962 -2.971 1.309; H -2.637 -2.001 -0.565; H 2.807 0.780 -1.670; H 0.729 0.240 -3.298; H 2.008 2.642 0.115; H -1.360 1.754 -2.520; H -0.572 3.245 -0.411; H -2.254 1.709 1.810; H 0.233 2.730 1.988; H -2.117 -0.927 2.384; H 1.913 0.734 2.660; H 0.463 -1.530 2.910"}}}, "run_times": ["r²SCAN single point on a molecule, to choose its spin, in VASP (31 atoms): 100 s on 16 vCPUs (AMD EPYC).", "rev-vdW-DF2 relaxation of a crystal and its cell in VASP (248 atoms): 3,812 s on 32 vCPUs (AMD EPYC).", "single points on a crystal, up to r²SCAN+rVV10, in VASP (248 atoms): 825 s on 32 vCPUs (AMD EPYC).", "single points on a crystal, up to PBE0, in VASP (248 atoms): 6,551 s on 32 vCPUs (AMD EPYC).", "rev-vdW-DF2 single point on a molecule in its crystal's shape, in VASP, 2 runs (31 atoms): 78 to 932 s each on 16 vCPUs (AMD EPYC, Intel Xeon).", "a search of a molecule's shapes, with the learned potential OrbMol-v2 (31 atoms): 108 s on 8 vCPUs (AMD EPYC).", "rev-vdW-DF2 relaxation of a molecule in VASP, 3 runs (31 atoms): 553 to 1,714 s each on 16 vCPUs (AMD EPYC).", "single points on a molecule, up to r²SCAN+rVV10, in VASP (31 atoms): 280 s on 16 vCPUs (AMD EPYC).", "single points on a molecule, up to PBE0, in VASP (31 atoms): 206 s on 16 vCPUs (Intel Xeon)."]}